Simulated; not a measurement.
{"formula": "BaCo8P4", "space_group": "I4/m", "property": "magnetic ground state among collinear orders", "method": {"name": "r²SCAN", "program": "dft", "known_error": "On metals of V to Ni other than oxides and halides in our tests, it told rightly whether a magnet has a net moment or is an antiferromagnet in 82 of 96, made strong magnets' net moments 14% too large on average, and gave moments to 13 of 22 that have no magnetic order. Its competing phases and elements may have used any of our builds. Put on one zero, their energies agreed within 0.13 meV per atom in nine of ten, but about one magnetic run in fifty ended in another state."}, "notes": ["The moments are spins alone, and a site's is that within a sphere whose radius is about 0.4 of its atom's shortest bond.", "A label such as Co1 counts that element's sites, in the structure's order.", "r²SCAN puts the magnetic metals Cr, Fe and Co too low in energy beside many of their compounds, so one that has been made can seem unstable, most of all where that element is among its competing phases.", "Plain r²SCAN's moments in the antiferromagnetic metals that we tested were about right where the measured ones are large, but 1 to 2 μB too high where those are about 2 μB or less. Plain r²SCAN also gives moments, small or large, to many metals that have no magnetic order."], "caution": "Some of these results are doubtful; see the notes after them.", "structure": {"cell": {"a": 9.766, "c": 3.605}, "sites": [["Ba", "2a", 0, 0, 0], ["Co", "8h", 0.0109, 0.3765, 0], ["Co", "8h", 0.2337, 0.6556, 0], ["P", "8h", 0.2291, 0.4203, 0]], "relaxed_in": "r²SCAN", "starting_structure": "a calculated one from the Open Quantum Materials Database"}, "values": {"magnetic_order": "antiferromagnetic", "kind_of_order_is_decided_in_this_method": false, "net_moment_μB_per_formula_unit": 0.0, "site_moments_μB": {"Co1": [1.05, -1.05], "Co2": [0.6, -0.6]}, "list_of_orders": [{"order": "spins opposed in none of the Co1–Co1 pairs at 2.42 Å, all of the Co1–Co2 pairs at 2.42 Å, none of the Co1–Co1 pairs at 2.48 Å and none of the Co2–Co2 pairs at 2.56 Å", "energy_meV_per_magnetic_atom": 0}, {"order": "the ground state's order (spins opposed in none of the Co1–Co1 pairs at 2.42 Å, none of the Co1–Co2 pairs at 2.42 Å, none of the Co1–Co1 pairs at 2.48 Å and all of the Co2–Co2 pairs at 2.56 Å)", "energy_meV_per_magnetic_atom": 0.1}, {"order": "spins opposed in none of the Co1–Co1 pairs at 2.42 Å, none of the Co1–Co2 pairs at 2.42 Å, half of the Co1–Co1 pairs at 2.48 Å and half of the Co2–Co2 pairs at 2.56 Å (0.2 to 0.8 μB on Co)", "energy_meV_per_magnetic_atom": 9.0}, {"order": "spins opposed in all of the Co1–Co1 pairs at 2.42 Å, none of the Co1–Co2 pairs at 2.42 Å and all of the Co2–Co2 pairs at 2.56 Å (0.3 μB on only 3/4 of the Co)", "energy_meV_per_magnetic_atom": 29}]}, "ground_state": {"method": "r²SCAN", "program": "dft", "energy_above_hull_meV_per_atom": 78}, "notes_on_the_results": {"notes": ["By their coarse meshes of k-points, the list's energies can be several meV off.", "The magnetic order is undecided, since the lowest states are too close to rank with confidence. One of them has a net moment of 2.2 μB per formula unit, and the values are for another. Spins are parallel out to 2.53 Å, and opposed in all of the Co2–Co2 pairs at 2.60 Å and in none of the Co1–Co2 pairs at 3.49 Å.", "This is the lowest state found from 45 collinear starts. The list's distances and energies, per Co, are from rougher runs with fewer k-points, on the structure relaxed from parallel spins. With the two compared states relaxed and with the full k-points, this state lies 1.5 meV per Co below the state that parallel spins led to. The order that is lowest in the list ends 1.5 meV per Co above this one. Some spins of a parallel start turned over by themselves, so there is no relaxed parallel state to compare with. The list leaves out further states, from +27 up."]}}